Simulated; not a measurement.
{"material": "amorphous SiO₂/largely crystalline HfO₂ with an oxide layer of 50% B and 50% Ca, at 10.9×10¹⁴ cations/cm²", "family": "thinner and thicker dipole layers between amorphous silica and largely crystalline hafnia", "design": {"dopant": "B", "codopant": "Ca", "share": 50, "cations": 12}, "added_cations_1e14_per_cm2": {"B": 5.44, "Ca": 5.44}, "method": "Learned potentials made this structure. NEP89 quenched the two films, and PET-MAD relaxed them, and then, with every mass set to 25 u, melted the middle of the stack at 5000 K, held it at 3200 K for 4.5 ps, cooled it to 1400 K in 9 ps and then to 100 K, and relaxed it. r²SCAN at 500 eV (PAW, Γ point, dipole correction) then relaxed it for up to 12 steps, towards 0.12 eV/Å. Atoms tagged 0 stayed where the potentials put them, and those tagged 2 moved as one body. The undoped stacks' and crystalline oxides' values were calculated beforehand in the DFT code, with the same PAW files. A threshold shift is the vacuum step of a blank, which is the same stack with a layer of HfO₂, less this stack's. The blank's layer has as many cations as this one. What HSE06 adds to the blank is taken from a blank with eight. No cell was tested for whether bonds still join the silica to the hafnia.", "check_against_measurements": "At this dose the method failed its check. With La, Al and Y, mean shifts from the blank were 0.37 V off, where predicting no shift gives 0.29, though the three came out in the measured order. From the stack with no layer, which wasn't the check's zero, they were 0.20 V off. The measured values were interpolated or scaled from other doses, and the other elements and quantities are unchecked at this one. No measured shift was compared for B. No measured shift was compared for Ca.", "limits": "There is no silicon channel, gate metal or fixed charge, and the layer was put at the interface by hand. The potentials have no explicit long-range electrostatics. PET-MAD's energies favour large dipoles more than r²SCAN's do, so it probably exaggerates differences between layers. The slab's free faces can set its gap. The melt's height is fixed by an assumed volume for each oxide, which the added thickness mostly repeats.", "note": "This is one small glass. Its step scatters from glass to glass by 0.6 to 1.2 V, depending on the layer, so only the mean of many is a prediction. A state's shares are as the DFT code divides it among the atoms, and another division would give other shares.", "zero_of_the_shifts": "The blank only adds HfO₂ to HfO₂, which should shift nothing, yet its vacuum step lies 0.41 ± 0.05 V from that of the stack with no layer, for an unknown cause. So the zero of these shifts is unsure by about that much, and those from the blank were mostly more negative than the measured ones.", "threshold_shift_of_all_cells_V": {"mean": -0.853, "standard_error": 0.074, "cells": 128, "mean_from_the_stack_with_no_layer": -0.443}, "r2SCAN": {"vacuum_step_hafnia_less_silica_eV": -1.688, "slab_gap_eV": 2.837, "highest_filled_state_shares": {"Si": 0.05, "O": 0.93, "Hf": 0.0, "B": 0.0, "Ca": 0.02}, "lowest_empty_state_shares": {"Si": 0.0, "O": 0.39, "Hf": 0.61, "B": 0.0, "Ca": 0.0}, "threshold_shift_V": 0.172, "largest_force_left_eV_per_angstrom": 0.04, "dopants": {"B": {"effective_coordination_number": 2.95, "oxygen_bond_angstrom": 1.368, "share_of_its_oxygens_on_Si": 0.12, "share_of_its_oxygens_on_Hf": 0.5}, "Ca": {"effective_coordination_number": 4.72, "oxygen_bond_angstrom": 2.324, "share_of_its_oxygens_on_Si": 0.45, "share_of_its_oxygens_on_Hf": 0.36}}, "Si_O_Si_bridges": 43, "oxygens_on_one_Si": 10, "O_O_bonds": 0}, "structure_from_the_learned_potentials": {"cell_angstrom": [10.5, 10.5, 30.0], "elements": "Si Si O O O Si O Si Si O O Si O O Si O O O O O O Si O O Si Si Si Si O O O Si O O O O Si O Si O O O O O Si O O O Si O O Si O Si O O Si O O O Si O Si O O O O O Si O Si O Hf O Hf O O O O O O O O O Hf Hf Hf Hf O O O O O O O Hf Hf Hf O O O O O Hf Hf O O O O Hf O Hf O O O Hf O Hf Hf O Hf O O Hf O O O O Hf Hf Hf O Hf O O O O O Hf O Hf O O O O O O B Ca O O O B Ca O B B B O B O Ca O O Ca Ca O O O Ca O", "tags": "110100111011100001001011010000100110001000000011011111000101111100111011111111111121212121222112112221222221222212122122121212212121112121111222111111111111111111111111111", "positions_angstrom": [[0.615, 6.547, 10.693], [5.71, 7.506, 9.771], [6.332, 1.3, 5.408], [3.612, 2.824, 13.876], [5.314, 8.679, 8.615], [4.929, 1.329, 6.262], [6.887, 9.187, 13.347], [8.857, 4.38, 10.569], [3.382, 0.864, 11.088], [9.841, 3.925, 7.135], [7.758, 5.223, 11.456], [8.345, 9.944, 13.208], [3.894, 2.409, 11.45], [1.359, 10.039, 5.654], [8.41, 9.022, 7.602], [3.289, 8.158, 5.835], [5.456, 6.79, 6.631], [10.011, 5.442, 10.287], [3.045, 9.826, 7.848], [9.927, 9.384, 7.173], [4.514, 6.432, 10.175], [8.284, 3.799, 7.597], [0.817, 2.001, 11.763], [6.983, 6.425, 13.522], [10.483, 0.13, 6.3], [0.586, 6.15, 13.756], [7.74, 1.018, 6.182], [6.879, 6.454, 7.326], [4.402, 2.863, 6.342], [0.426, 1.409, 7.17], [2.266, 1.049, 9.903], [3.821, 6.833, 6.614], [3.861, 0.31, 5.571], [6.622, 2.247, 11.563], [8.351, 1.066, 13.192], [8.003, 7.577, 6.997], [0.567, 2.962, 7.561], [3.082, 6.84, 8.092], [0.769, 1.615, 10.246], [7.867, 2.301, 7.169], [8.279, 9.181, 9.194], [9.19, 0.723, 5.429], [6.716, 6.516, 8.945], [3.444, 5.372, 5.987], [4.472, 10.071, 8.621], [1.948, 3.514, 6.987], [9.155, 9.495, 14.552], [4.466, 0.007, 10.179], [2.856, 9.693, 6.217], [1.002, 6.583, 12.251], [9.092, 3.073, 11.471], [3.325, 5.83, 9.273], [6.264, 7.892, 11.232], [7.889, 2.46, 12.461], [8.104, 3.951, 9.188], [0.556, 2.949, 9.179], [3.469, 4.04, 6.937], [0.08, 8.028, 10.198], [7.447, 10.14, 6.964], [9.524, 5.661, 13.564], [8.032, 5.248, 13.097], [3.076, 0.135, 12.472], [1.168, 4.209, 15.823], [1.592, 4.956, 14.354], [3.98, 4.497, 8.442], [5.157, 0.792, 7.795], [1.94, 5.831, 10.043], [10.258, 0.298, 9.931], [6.201, 7.755, 12.882], [7.414, 4.981, 6.901], [9.57, 9.368, 10.289], [9.018, 9.382, 11.827], [7.787, 6.597, 20.458], [4.278, 8.096, 18.727], [7.341, 1.394, 20.497], [0.106, 5.284, 16.415], [2.563, 0.29, 20.225], [5.551, 0.168, 20.39], [7.877, 10.174, 19.683], [5.333, 0.664, 15.474], [4.39, 5.241, 19.285], [10.442, 0.03, 19.25], [2.322, 9.61, 24.584], [9.399, 5.369, 20.782], [2.32, 2.926, 23.058], [2.399, 4.083, 19.064], [5.819, 8.174, 23.064], [9.266, 9.083, 18.57], [4.07, 6.771, 22.578], [6.993, 2.266, 18.667], [9.321, 9.606, 24.588], [7.57, 9.293, 22.771], [2.319, 1.55, 24.53], [9.298, 7.933, 20.921], [4.047, 2.638, 18.718], [4.072, 0.26, 24.155], [4.051, 1.541, 20.45], [9.465, 3.917, 19.245], [2.32, 6.8, 24.533], [0.57, 9.293, 22.768], [0.573, 6.772, 22.577], [0.113, 7.595, 18.738], [0.57, 4.043, 22.765], [5.82, 2.926, 23.058], [7.571, 0.259, 24.156], [2.318, 4.358, 24.584], [7.568, 6.773, 22.577], [2.33, 5.485, 20.589], [4.069, 1.522, 22.574], [7.571, 5.51, 24.157], [0.573, 1.521, 22.572], [9.32, 2.925, 23.058], [5.395, 4.179, 16.618], [5.822, 4.354, 24.587], [2.466, 0.407, 15.66], [4.07, 5.51, 24.159], [7.572, 1.521, 22.573], [6.084, 9.156, 19.132], [0.571, 5.509, 24.156], [9.321, 6.796, 24.531], [0.874, 1.247, 20.426], [4.071, 4.044, 22.77], [2.246, 7.946, 20.936], [9.32, 8.175, 23.062], [5.838, 7.66, 20.84], [4.073, 9.296, 22.767], [9.32, 1.545, 24.526], [5.821, 2.735, 20.947], [2.321, 8.176, 23.061], [3.855, 6.849, 20.446], [0.571, 0.26, 24.154], [2.553, 6.986, 17.534], [0.64, 7.194, 16.73], [9.21, 2.481, 20.731], [5.82, 9.604, 24.592], [4.769, 7.628, 13.575], [9.321, 4.356, 24.585], [2.416, 2.823, 20.92], [5.719, 4.008, 18.47], [4.639, 4.4, 12.428], [0.579, 6.609, 20.442], [5.821, 1.544, 24.525], [7.571, 4.044, 22.768], [5.818, 6.795, 24.533], [0.738, 2.717, 15.473], [3.498, 9.0, 16.644], [0.571, 5.058, 18.98], [9.139, 9.276, 15.909], [1.614, 1.597, 13.674], [9.067, 10.266, 16.853], [7.717, 3.72, 13.572], [6.167, 10.115, 17.443], [6.238, 0.564, 16.434], [0.31, 1.197, 17.048], [7.57, 7.79, 18.828], [3.421, 8.003, 17.62], [4.048, 3.189, 12.64], [7.795, 2.138, 17.504], [2.405, 4.088, 16.929], [2.331, 9.766, 16.38], [0.848, 7.386, 14.738], [3.932, 2.361, 16.073], [9.247, 8.047, 16.527], [7.513, 4.912, 19.171], [4.19, 9.764, 14.218], [5.633, 3.802, 10.514], [9.003, 2.733, 17.594], [0.852, 2.592, 18.929], [7.25, 1.536, 16.444], [4.511, 5.369, 14.386], [1.143, 9.327, 16.837]]}, "structure_after_r2SCAN": {"cell_angstrom": [10.5, 10.5, 30.0], "elements": "Si Si O O O Si O Si Si O O Si O O Si O O O O O O Si O O Si Si Si Si O O O Si O O O O Si O Si O O O O O Si O O O Si O O Si O Si O O Si O O O Si O Si O O O O O Si O Si O Hf O Hf O O O O O O O O O Hf Hf Hf Hf O O O O O O O Hf Hf Hf O O O O O Hf Hf O O O O Hf O Hf O O O Hf O Hf Hf O Hf O O Hf O O O O Hf Hf Hf O Hf O O O O O Hf O Hf O O O O O O B Ca O O O B Ca O B B B O B O Ca O O Ca Ca O O O Ca O", "tags": "110100111011100001001011010000100110001000000011011111000101111100111011111111111121212121222112112221222221222212122122121212212121112121111222111111111111111111111111111", "positions_angstrom": [[0.595, 6.636, 10.577], [5.695, 7.508, 9.75], [6.332, 1.3, 5.408], [3.349, 3.028, 13.718], [5.314, 8.679, 8.615], [4.929, 1.329, 6.262], [6.841, 9.316, 13.243], [8.801, 4.505, 10.548], [3.341, 0.916, 11.026], [9.841, 3.925, 7.135], [7.634, 5.335, 11.362], [8.288, 10.082, 13.057], [3.856, 2.458, 11.364], [1.359, 10.039, 5.654], [8.41, 9.022, 7.602], [3.289, 8.158, 5.835], [5.456, 6.79, 6.631], [9.937, 5.573, 10.218], [3.045, 9.826, 7.848], [9.927, 9.384, 7.173], [4.503, 6.432, 10.161], [8.284, 3.799, 7.597], [0.643, 1.925, 11.662], [6.876, 6.549, 13.47], [10.483, 0.13, 6.3], [0.456, 6.37, 13.579], [7.74, 1.018, 6.182], [6.879, 6.454, 7.326], [4.402, 2.863, 6.342], [0.426, 1.409, 7.17], [2.25, 1.084, 9.827], [3.821, 6.833, 6.614], [3.861, 0.31, 5.571], [6.631, 2.386, 11.47], [8.288, 1.201, 13.115], [8.003, 7.577, 6.997], [0.567, 2.962, 7.561], [3.082, 6.84, 8.092], [0.736, 1.59, 10.15], [7.867, 2.301, 7.169], [8.279, 9.181, 9.194], [9.19, 0.723, 5.429], [6.716, 6.516, 8.945], [3.444, 5.372, 5.987], [4.472, 10.071, 8.621], [1.948, 3.514, 6.987], [9.131, 9.63, 14.366], [4.435, 0.015, 10.177], [2.856, 9.693, 6.217], [0.982, 6.805, 12.122], [9.096, 3.286, 11.539], [3.307, 5.828, 9.269], [6.229, 7.958, 11.188], [7.849, 2.617, 12.422], [8.104, 3.951, 9.188], [0.556, 2.949, 9.179], [3.469, 4.04, 6.937], [0.103, 8.111, 10.056], [7.447, 10.14, 6.964], [9.415, 5.88, 13.331], [7.915, 5.39, 13.002], [2.926, 0.217, 12.395], [0.825, 4.387, 15.528], [1.411, 5.149, 14.155], [3.98, 4.497, 8.442], [5.157, 0.792, 7.795], [1.901, 5.824, 10.0], [10.243, 0.316, 9.754], [6.13, 7.889, 12.827], [7.414, 4.981, 6.901], [9.58, 9.416, 10.205], [9.02, 9.498, 11.729], [7.325, 6.833, 20.124], [3.867, 8.357, 18.425], [6.893, 1.657, 20.144], [-0.288, 5.441, 16.064], [2.077, 0.577, 19.834], [5.089, 0.438, 20.014], [7.426, 10.405, 19.423], [4.922, 0.847, 15.168], [3.963, 5.486, 18.994], [9.945, 0.337, 18.953], [1.852, 9.867, 24.237], [8.96, 5.615, 20.429], [1.85, 3.183, 22.711], [1.968, 4.351, 18.752], [5.35, 8.432, 22.717], [8.84, 9.314, 18.32], [3.6, 7.029, 22.231], [6.53, 2.487, 18.299], [8.852, 9.864, 24.242], [7.1, 9.551, 22.424], [1.85, 1.807, 24.184], [8.822, 8.183, 20.587], [3.614, 2.883, 18.398], [3.602, 0.518, 23.809], [3.585, 1.78, 20.109], [9.05, 4.19, 18.882], [1.851, 7.058, 24.186], [0.1, 9.551, 22.421], [0.103, 7.03, 22.23], [-0.268, 7.896, 18.494], [0.1, 4.301, 22.418], [5.35, 3.184, 22.711], [7.102, 0.517, 23.81], [1.848, 4.616, 24.238], [7.099, 7.031, 22.231], [1.882, 5.74, 20.281], [3.599, 1.78, 22.227], [7.101, 5.767, 23.81], [0.103, 1.779, 22.226], [8.851, 3.183, 22.711], [5.013, 4.409, 16.343], [5.352, 4.612, 24.24], [2.048, 0.65, 15.58], [3.6, 5.767, 23.812], [7.102, 1.779, 22.227], [5.662, 9.401, 18.808], [0.101, 5.767, 23.809], [8.851, 7.054, 24.184], [0.402, 1.542, 20.09], [3.601, 4.301, 22.423], [1.799, 8.207, 20.604], [8.851, 8.433, 22.715], [5.39, 7.916, 20.519], [3.604, 9.554, 22.42], [8.851, 1.803, 24.18], [5.363, 3.006, 20.593], [1.852, 8.434, 22.714], [3.402, 7.106, 20.109], [0.102, 0.518, 23.807], [2.15, 7.147, 17.374], [0.233, 7.322, 16.532], [8.746, 2.757, 20.386], [5.35, 9.861, 24.245], [4.681, 7.756, 13.482], [8.851, 4.614, 24.238], [1.962, 3.089, 20.582], [5.294, 4.249, 18.198], [4.547, 4.487, 12.296], [0.142, 6.853, 20.13], [5.352, 1.801, 24.178], [7.101, 4.301, 22.421], [5.348, 7.052, 24.186], [0.372, 2.914, 15.159], [3.042, 9.128, 16.333], [0.145, 5.367, 18.604], [8.868, 9.431, 15.688], [1.431, 1.7, 13.542], [8.647, 10.438, 16.587], [7.618, 3.877, 13.53], [5.803, 10.302, 17.1], [5.859, 0.754, 16.094], [-0.143, 1.424, 16.722], [7.131, 8.021, 18.508], [2.995, 8.185, 17.355], [3.91, 3.302, 12.512], [7.356, 2.377, 17.148], [2.015, 4.28, 16.668], [1.88, 9.952, 16.184], [0.68, 7.591, 14.596], [3.566, 2.529, 15.887], [8.876, 8.193, 16.299], [7.071, 5.157, 18.845], [3.858, 9.749, 14.12], [5.615, 3.906, 10.434], [8.549, 2.996, 17.256], [0.374, 2.893, 18.604], [6.862, 1.732, 16.091], [4.352, 5.474, 14.239], [0.707, 9.496, 16.634]]}, "run_times": ["melt and quench of 2 cells with the learned potential PET-MAD, 64 runs (171 atoms): 2,069 to 6,524 s each on 4 vCPUs (AMD EPYC, Intel Xeon).", "r²SCAN relaxation, 128 runs (171 atoms): 123 to 849 s each on 16 vCPUs (AMD EPYC, Intel Xeon).", "HSE06 single point, 4 runs (171 atoms): 473 to 707 s each on 16 vCPUs (AMD EPYC)."]}